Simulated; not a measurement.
{"material": "Cu(001) on Ti₂N(101) (anti-rutile structure)", "family": "metal films on conducting carbides and nitrides", "design": {"metal": "Cu(001)", "substrate": "Ti2N(101)"}, "interface": "Cu(001) on Ti₂N(101) (anti-rutile structure)", "metal_structure": "fcc", "model": "A clean film on a clean face, at 0 K. It is strained to a common cell with at least six of its atoms to a layer, and never to a smaller one or a multiple of that, even where the two lattices match, so it usually meets the face at many different sites. The work of adhesion is the work to part them, or twice the metal's surface energy if that is less. The contact angle follows from it by the Young–Dupré equation.", "method": "r²SCAN+rVV10 with PAW at 450 eV, in the DFT code. The learned potential PET-MAD searched for the face's reconstruction and the film's placing, and DFT relaxed the lowest that it found, with the ceramic's lower half held and the film's outer layers rigid. There is no dipole correction. Each material's crystal and surface energy, and an insulator's band edges, were calculated once beforehand, and aren't among this design's timed runs.", "check_against_measurements": {"summary": "The work of adhesion was compared with published wetting, mostly read at second hand (Samsonov 1980, Xiao 1996, Nicholas 1998, Frage 2002, and others). Nearly all is of liquid drops, whose works were divided by 0.78, the median ratio of the liquids' measured tensions to the calculated surface energies. Only six pairs on these crystals were scored, too few for a verdict. Changes between Ag, Cu, Co and Ni on TiN were 0.89 J/m² off, against 1.68 for predicting none. The one change of substrate was 2.7 J/m² off, against a single doubtful angle for Co on ZrN, so the least change is supported only for a change of metal. On TiN and TiC, Ag, Cu, Co and Sn came out 0.5 to 1.2 J/m² too high. Pairs that reacted in the laboratory or were disputed were left out, though some are allowed here, such as Co on TiC. The angle was not scored, and the height is unchecked. Those six are all on the rock salt structure. Two that were found later, Cu on Mo₂C and Ag on Ti₂SnC, were missed by 0.1 and 0.2 J/m². The second was calculated to wet fully, so its value is just twice silver's surface energy. The other structures are unchecked, as are films of Sb, Bi and compounds.", "properties": {"work of adhesion": {"bar": "missed, with an error in a change of 1.30 J/m² where at most 0.45 was allowed, on 4 independent changes where 8 were needed", "least_change_taken_as_resolved": "1.5 J/m²"}}}, "work_of_adhesion_J_per_m2": 2.84, "work_to_part_J_per_m2": 2.84, "work_to_part_before_sides_relax_J_per_m2": 3.07, "work_to_part_by_PET_MAD_J_per_m2": 2.32, "given_back_as_sides_relax_J_per_m2": {"film": 0.09, "ceramic": 0.14}, "contact_angle_degrees": 66, "metal_surface_energy_J_per_m2": 2.02, "ceramic_surface_energy_mean_of_both_faces_J_per_m2": 2.99, "first_layer_above_highest_ceramic_atom_angstrom": 2.07, "first_layer_to_nearest_ceramic_atom": {"Cu–Ti": {"least_angstrom": 2.45, "mean_angstrom": 2.59, "film_atoms": 14, "film_atoms_near_the_least": 14, "near_means_within_angstrom": 0.35}, "Cu–N": {"least_angstrom": 2.55, "mean_angstrom": 3.14, "film_atoms": 14, "film_atoms_near_the_least": 4, "near_means_within_angstrom": 0.35}}, "in_the_top_angstrom_of_a_cell_of_the_bare_face": "2 Ti and 2 N", "area_angstrom2": 85.3, "film_principal_strains": [-0.0168, -0.022], "angle_as_laid_between_film_shortest_in_plane_bond_and_face_shortest_repeat_degrees": 0.0, "k_mesh": [5, 2, 1], "crystals": ["Ti₂N is indexed in P42/mnm, with a = 4.925 Å, c = 3.019 Å, as DFT relaxed it. It started from the Crystallography Open Database's entry 1100031, which PET-MAD relaxed first."], "structure_relaxed_by_PET_MAD": {"cell_angstrom": [[0.0, 4.925, 0.0], [-17.329, 0.0, 0.0], [0.0, 0.0, 27.439]], "elements": ["Ti", "Ti", "Ti", "Ti", "Ti", "Ti", "N", "N", "N", "N", "N", "N", "Ti", "Ti", "Ti", "Ti", "Ti", "Ti", "Ti", "Ti", "Ti", "Ti", "Ti", "Ti", "N", "N", "N", "N", "N", "N", "Ti", "Ti", "Ti", "Ti", "Ti", "Ti", "Ti", "Ti", "Ti", "Ti", "Ti", "Ti", "N", "N", "N", "N", "N", "N", "Ti", "Ti", "Ti", "Ti", "Ti", "Ti", "Ti", "Ti", "Ti", "Ti", "Ti", "Ti", "N", "N", "N", "N", "N", "N", "Ti", "Ti", "Ti", "Ti", "Ti", "Ti", "Cu", "Cu", "Cu", "Cu", "Cu", "Cu", "Cu", "Cu", "Cu", "Cu", "Cu", "Cu", "Cu", "Cu", "Cu", "Cu", "Cu", "Cu", "Cu", "Cu", "Cu", "Cu", "Cu", "Cu", "Cu", "Cu", "Cu", "Cu", "Cu", "Cu", "Cu", "Cu", "Cu", "Cu", "Cu", "Cu", "Cu", "Cu", "Cu", "Cu", "Cu", "Cu", "Cu", "Cu", "Cu", "Cu", "Cu", "Cu", "Cu", "Cu", "Cu", "Cu", "Cu", "Cu", "Cu", "Cu"], "positions_angstrom": [[-4.244, 3.407, 5.503], [-10.02, 3.407, 5.503], [-15.796, 3.407, 5.503], [-1.361, 3.975, 5.5], [-7.138, 3.975, 5.5], [-12.914, 3.975, 5.5], [-0.214, 2.407, 5.941], [-5.99, 2.407, 5.941], [-11.767, 2.407, 5.941], [-3.103, 0.056, 5.941], [-8.88, 0.056, 5.941], [-14.656, 0.056, 5.941], [-1.957, 1.556, 6.743], [-7.734, 1.556, 6.743], [-13.51, 1.556, 6.743], [-4.846, 0.906, 6.745], [-10.623, 0.906, 6.745], [-16.399, 0.906, 6.745], [-0.134, 3.438, 7.863], [-5.91, 3.438, 7.863], [-11.686, 3.438, 7.863], [-3.022, 3.948, 7.863], [-8.798, 3.948, 7.863], [-14.575, 3.948, 7.863], [-1.834, 2.455, 8.602], [-7.61, 2.455, 8.602], [-13.387, 2.455, 8.602], [-4.722, 0.007, 8.602], [-10.498, 0.007, 8.602], [-16.274, 0.007, 8.602], [-3.486, 1.462, 9.362], [-9.263, 1.462, 9.362], [-15.039, 1.462, 9.362], [-0.598, 1.001, 9.362], [-6.374, 1.001, 9.362], [-12.151, 1.001, 9.362], [-1.751, 3.444, 10.422], [-7.519, 3.44, 10.428], [-13.302, 3.448, 10.43], [-4.635, 3.949, 10.424], [-10.41, 3.946, 10.431], [-16.195, 3.94, 10.424], [-3.417, 2.484, 11.182], [-9.183, 2.482, 11.188], [-14.965, 2.483, 11.192], [-0.529, 4.907, 11.185], [-6.3, 4.909, 11.184], [-12.072, 4.909, 11.194], [-5.11, 1.503, 11.895], [-10.864, 1.488, 11.919], [-16.642, 1.48, 11.911], [-2.217, 0.972, 11.895], [-7.989, 0.966, 11.906], [-13.747, 0.987, 11.926], [-3.303, 3.378, 13.065], [-9.056, 3.38, 13.071], [-14.878, 3.403, 13.067], [-0.436, 3.999, 13.06], [-6.17, 4.019, 13.069], [-11.963, 3.999, 13.074], [-5.056, 2.481, 13.736], [-10.779, 2.496, 13.782], [-16.62, 2.45, 13.735], [-2.19, 4.933, 13.72], [-7.91, 4.895, 13.764], [-13.688, 4.92, 13.773], [-0.995, 1.53, 14.358], [-6.723, 1.506, 14.364], [-12.401, 1.476, 14.375], [-3.887, 0.942, 14.356], [-9.542, 0.984, 14.367], [-15.347, 0.971, 14.374], [-22.903, 4.983, 16.343], [-20.423, 4.869, 16.562], [-17.943, 4.907, 16.445], [-15.572, 4.928, 16.645], [-13.146, 4.813, 16.418], [-10.701, 5.039, 16.42], [-25.439, 4.801, 16.38], [-22.896, 7.47, 16.467], [-20.368, 7.356, 16.372], [-17.97, 7.402, 16.644], [-15.541, 7.43, 16.514], [-13.145, 7.314, 16.544], [-10.649, 7.537, 16.332], [-25.474, 7.293, 16.37], [-24.202, 6.135, 18.242], [-21.724, 6.175, 18.281], [-19.252, 6.134, 18.332], [-16.776, 6.164, 18.37], [-14.292, 6.13, 18.352], [-11.821, 6.174, 18.297], [-9.354, 6.15, 18.248], [-24.205, 3.678, 18.264], [-21.723, 3.705, 18.307], [-19.25, 3.678, 18.353], [-16.779, 3.699, 18.392], [-14.297, 3.676, 18.364], [-11.83, 3.705, 18.289], [-9.362, 3.691, 18.251], [-22.966, 4.922, 20.158], [-20.49, 4.922, 20.158], [-18.015, 4.922, 20.158], [-15.539, 4.922, 20.158], [-13.063, 4.922, 20.158], [-10.588, 4.922, 20.158], [-25.441, 4.922, 20.158], [-22.966, 7.385, 20.158], [-20.49, 7.385, 20.158], [-18.015, 7.385, 20.158], [-15.539, 7.385, 20.158], [-13.063, 7.385, 20.158], [-10.588, 7.385, 20.158], [-25.441, 7.385, 20.158], [-24.204, 6.154, 21.939], [-21.728, 6.154, 21.939], [-19.252, 6.154, 21.939], [-16.777, 6.154, 21.939], [-14.301, 6.154, 21.939], [-11.826, 6.154, 21.939], [-9.35, 6.154, 21.939], [-24.204, 3.691, 21.939], [-21.728, 3.691, 21.939], [-19.252, 3.691, 21.939], [-16.777, 3.691, 21.939], [-14.301, 3.691, 21.939], [-11.826, 3.691, 21.939], [-9.35, 3.691, 21.939]]}, "structure_relaxed_by_DFT": {"cell_angstrom": [[0.0, 4.925, 0.0], [-17.329, 0.0, 0.0], [0.0, 0.0, 27.439]], "elements": ["Ti", "Ti", "Ti", "Ti", "Ti", "Ti", "N", "N", "N", "N", "N", "N", "Ti", "Ti", "Ti", "Ti", "Ti", "Ti", "Ti", "Ti", "Ti", "Ti", "Ti", "Ti", "N", "N", "N", "N", "N", "N", "Ti", "Ti", "Ti", "Ti", "Ti", "Ti", "Ti", "Ti", "Ti", "Ti", "Ti", "Ti", "N", "N", "N", "N", "N", "N", "Ti", "Ti", "Ti", "Ti", "Ti", "Ti", "Ti", "Ti", "Ti", "Ti", "Ti", "Ti", "N", "N", "N", "N", "N", "N", "Ti", "Ti", "Ti", "Ti", "Ti", "Ti", "Cu", "Cu", "Cu", "Cu", "Cu", "Cu", "Cu", "Cu", "Cu", "Cu", "Cu", "Cu", "Cu", "Cu", "Cu", "Cu", "Cu", "Cu", "Cu", "Cu", "Cu", "Cu", "Cu", "Cu", "Cu", "Cu", "Cu", "Cu", "Cu", "Cu", "Cu", "Cu", "Cu", "Cu", "Cu", "Cu", "Cu", "Cu", "Cu", "Cu", "Cu", "Cu", "Cu", "Cu", "Cu", "Cu", "Cu", "Cu", "Cu", "Cu", "Cu", "Cu", "Cu", "Cu", "Cu", "Cu"], "positions_angstrom": [[-4.244, 3.407, 5.503], [-10.02, 3.407, 5.503], [-15.796, 3.407, 5.503], [-1.361, 3.975, 5.5], [-7.138, 3.975, 5.5], [-12.914, 3.975, 5.5], [-0.214, 2.407, 5.941], [-5.99, 2.407, 5.941], [-11.767, 2.407, 5.941], [-3.103, 0.056, 5.941], [-8.88, 0.056, 5.941], [-14.656, 0.056, 5.941], [-1.957, 1.556, 6.743], [-7.734, 1.556, 6.743], [-13.51, 1.556, 6.743], [-4.846, 0.906, 6.745], [-10.623, 0.906, 6.745], [-16.399, 0.906, 6.745], [-0.134, 3.438, 7.863], [-5.91, 3.438, 7.863], [-11.686, 3.438, 7.863], [-3.022, 3.948, 7.863], [-8.798, 3.948, 7.863], [-14.575, 3.948, 7.863], [-1.834, 2.455, 8.602], [-7.61, 2.455, 8.602], [-13.387, 2.455, 8.602], [-4.722, 0.007, 8.602], [-10.498, 0.007, 8.602], [-16.274, 0.007, 8.602], [-3.486, 1.462, 9.362], [-9.263, 1.462, 9.362], [-15.039, 1.462, 9.362], [-0.598, 1.001, 9.362], [-6.374, 1.001, 9.362], [-12.151, 1.001, 9.362], [-1.757, 3.447, 10.419], [-7.538, 3.447, 10.418], [-13.31, 3.448, 10.422], [-4.648, 3.94, 10.419], [-10.425, 3.939, 10.42], [-16.196, 3.938, 10.421], [-3.423, 2.484, 11.185], [-9.196, 2.483, 11.18], [-14.973, 2.481, 11.193], [-0.534, 4.903, 11.191], [-6.31, 4.901, 11.179], [-12.083, 4.905, 11.187], [-5.104, 1.475, 11.886], [-10.868, 1.475, 11.9], [-16.655, 1.476, 11.897], [-2.218, 0.985, 11.887], [-7.985, 0.987, 11.891], [-13.759, 0.985, 11.903], [-3.332, 3.394, 13.055], [-9.087, 3.405, 13.039], [-14.879, 3.393, 13.062], [-0.446, 3.993, 13.062], [-6.211, 3.982, 13.041], [-11.977, 3.986, 13.051], [-5.062, 2.476, 13.722], [-10.781, 2.492, 13.752], [-16.608, 2.458, 13.725], [-2.185, 4.922, 13.715], [-7.918, 4.895, 13.736], [-13.684, 4.911, 13.744], [-0.997, 1.529, 14.364], [-6.725, 1.472, 14.371], [-12.414, 1.473, 14.365], [-3.889, 0.953, 14.366], [-9.552, 0.998, 14.368], [-15.358, 0.949, 14.362], [-22.897, 4.952, 16.337], [-20.411, 4.896, 16.541], [-17.948, 4.904, 16.441], [-15.582, 4.956, 16.622], [-13.171, 4.812, 16.374], [-10.724, 5.036, 16.404], [-25.452, 4.851, 16.366], [-22.88, 7.428, 16.438], [-20.354, 7.374, 16.354], [-17.959, 7.386, 16.624], [-15.543, 7.445, 16.468], [-13.154, 7.308, 16.524], [-10.661, 7.529, 16.294], [-25.471, 7.33, 16.349], [-24.208, 6.14, 18.226], [-21.727, 6.166, 18.265], [-19.253, 6.142, 18.317], [-16.774, 6.168, 18.353], [-14.294, 6.135, 18.328], [-11.829, 6.168, 18.285], [-9.362, 6.163, 18.229], [-24.198, 3.682, 18.219], [-21.711, 3.694, 18.263], [-19.24, 3.688, 18.315], [-16.77, 3.698, 18.351], [-14.298, 3.681, 18.321], [-11.833, 3.7, 18.248], [-9.364, 3.7, 18.212], [-22.963, 4.922, 20.115], [-20.488, 4.922, 20.115], [-18.012, 4.922, 20.115], [-15.537, 4.922, 20.115], [-13.061, 4.922, 20.115], [-10.585, 4.922, 20.115], [-25.439, 4.922, 20.115], [-22.963, 7.385, 20.115], [-20.488, 7.385, 20.115], [-18.012, 7.385, 20.115], [-15.537, 7.385, 20.115], [-13.061, 7.385, 20.115], [-10.585, 7.385, 20.115], [-25.439, 7.385, 20.115], [-24.201, 6.154, 21.896], [-21.726, 6.154, 21.896], [-19.25, 6.154, 21.896], [-16.774, 6.154, 21.896], [-14.299, 6.154, 21.896], [-11.823, 6.154, 21.896], [-9.348, 6.154, 21.896], [-24.201, 3.691, 21.896], [-21.726, 3.691, 21.896], [-19.25, 3.691, 21.896], [-16.774, 3.691, 21.896], [-14.299, 3.691, 21.896], [-11.823, 3.691, 21.896], [-9.348, 3.691, 21.896]]}, "run_times": ["search of a film's placings with PET-MAD (128 atoms): 71 s on 16 vCPUs (AMD EPYC).", "r²SCAN+rVV10 relaxation of a slab, 5 runs (56 to 128 atoms): 68 to 646 s each on 16 vCPUs (AMD EPYC, Intel Xeon)."]}